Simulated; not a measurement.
{"formula": "Zn5In", "space_group": "P4/mmm", "property": "optical response and colour of a metal", "method": {"name": "r²SCAN", "program": "dft", "known_error": "In our tests on 21 metals, its reflectance near 633 nm missed the measured one by 4 percentage points in the median, but by 19 to 28 in copper, TiN and AuAl₂, and in an earlier test by 38 in VN."}, "notes": ["The spectrum is that of independent particles, without local fields or spin–orbit coupling. The free electrons' damping isn't calculated, but taken as 0.1 eV. The transitions between bands are smeared by 0.1 eV, and their lifetimes, which would smooth peaks and dips, are left out.", "A reflectance is a flat surface's at normal incidence, and the colour is that of its mirror reflection in daylight. They and ε are means over polarisations. The film is free-standing and has that mean ε, and the sunlight is AM1.5G. The sphere is far smaller than the wavelength, and a value for a range is a mean over photon energy. The dip is the lowest clear local minimum from 390 to 750 nm, and its place is only rough.", "The lowest plasmon is taken as the first energy at which ε₁ rises through zero with an ε₂ under 2, or under 5 if that zero is sharp. The strongest peak of energy loss can lie far higher. Over 8 eV ε₁ often grazes zero, so the plasmon can be many eV wide, and another zero could have counted. Its energy hasn't been tested against measurement."], "values": {"unscreened_plasma_energy_of_free_electrons_eV": 10.48, "least_unscreened_plasma_energy_over_polarisations_eV": 9.77, "polarisation_of_plasmon_and_onset": "none, as they are those of the mean ε", "lowest_plasmon_eV": 11.87, "interband_onset_eV": null, "reflectance_percent": {"450 nm": 87, "550 nm": 82, "633 nm": 82, "650 nm": 83}, "permittivity_at_633_nm": {"ε1": -27, "ε2": 19}, "dip_in_reflectance": {"wavelength_nm": 600, "reflectance_percent": 80}, "interband_ε2": {"0.5 eV": 129, "0.75 eV": 99, "1 eV": 33, "1.25 eV": 17, "1.5 eV": 11, "2 eV": 19, "3 eV": 6.7, "5 eV": 1.0}, "plasmonic_quality_−ε1/ε2_at_633_nm": 1.4, "colour_CIELAB": {"L*": 93, "a*": 0, "b*": -3, "C*": 3}, "sunlight_absorbed_by_an_opaque_piece_percent": 10, "daylight_through_a_10_nm_film_percent": 13, "width_of_hyperbolic_range_eV": 0.0, "absorption_of_a_small_sphere_in_water_um2_per_um3": {"400 to 700 nm": 4.9, "700 to 1350 nm": 0.59}, "mean_interband_ε2_from_800_to_2500_nm": 57}, "structure": {"cell": {"a": 2.884, "c": 11.78}, "sites": [["Zn", "1a", 0, 0, 0], ["Zn", "2g", 0, 0, 0.2989], ["Zn", "2h", 0.5, 0.5, 0.151], ["In", "1d", 0.5, 0.5, 0.5]], "relaxed_in": "r²SCAN", "starting_structure": "a calculated one from the Alexandria database"}, "ground_state": {"method": "r²SCAN", "program": "dft", "energy_above_hull_meV_per_atom": 95, "magnetic_order": "none"}, "notes_on_the_results": {"notes": ["The free electrons' plasma energy is 10.48 eV (10.8 across c and 9.8 along c). With the transitions between bands, the lowest plasmon lies at 11.87 eV, where the mean ε₁ rises through zero and ε₂, with the free electrons' part, is 0.60.", "Up to 8 eV, the mean ε₂ of the transitions between bands has a local peak of 21 at 2.1 eV. It is already over 1 at 0.3 eV, the lowest energy that is looked at, so no onset is given. A clear window, in which it stays under 1 just above the plasmon, is looked for only where the plasmon lies under 5 eV.", "The absorption of a small sphere of it in water has no strong, clear peak between 0.5 and 5 eV, but rises to 53 μm² per μm³ by 5 eV. The sphere's plasmon needs ε₁ near −3.5 and a small ε₂."]}, "run_times": {"this_property": ["r²SCAN single point with independent-particle optics (6 atoms, 676 k-points, 338-point k-mesh for the optics, 68 bands, k·p interpolation between the k-points): 77 s on 4 vCPUs (Intel Xeon)."]}}